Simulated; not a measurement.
{"formula": "BiNi2FeO6", "space_group": "R3", "property": "refractive index and optical absorption", "method": {"name": "r²SCAN+U by independent particles, moved to HSE06's gap, without excitons, local fields, phonons or spin–orbit coupling", "program": "dft", "known_error": "We have no test on magnets, and in our tests on 54 other crystals with direct gaps over 1.2 eV, it missed the refractive index measured below the gap by 3% on average."}, "notes": ["In a magnet one shift for all transitions is crude, and those within an ion's own shell, which colour many such crystals, are missing. If p, d or f levels of Bi form a band edge, spin–orbit coupling mixes them, which can brighten a weak or forbidden transition, though not one that parity forbids, and can shrink the spread between polarisations.", "The onsets share the error of HSE06's gap. In our tests on 44 magnetic insulators of 3d metals, HSE06 missed the measured gap, mostly an edge of absorption, by 0.7 eV on average, and was usually too wide.", "Coordinates of k are in the reciprocal axes of the conventional cell.", "The remaining notes are on the crystal's structure and ground state.", "A non-collinear magnetic order, of which none was calculated, may be lower.", "In our tests on oxides, the gap in r²SCAN with a U missed measured ones by 0.5 eV on average, and was about as often too wide as too narrow.", "r²SCAN+U can choose the wrong magnetic order, or give one to a crystal that really has none."], "caution": "Some of these results are doubtful; see the notes after them.", "values": {"refractive_index_at_long_wavelengths": 2.4, "electronic_permittivity": 5.75, "refractive_index_at_589_nm": 2.66, "refractive_index_at_589_nm_by_polarisation": {"across c": 2.69, "along c": 2.6}, "birefringence_at_long_wavelengths": 0.074, "birefringence_at_589_nm": 0.085, "abbe_number": null, "onset_of_direct_absorption_at_1_per_μm_eV": 2.23, "onset_above_band_gap_eV": 0.44, "onset_of_direct_absorption_at_10_per_μm_eV": 2.74, "direct_absorption_at_589_nm_per_μm": 0.45, "efficiency_of_an_ideal_solar_cell_0.5_μm_thick_by_direct_absorption_percent": 15.6}, "structure": {"cell": {"a": 5.206, "c": 14.03}, "sites": [["Bi", "3a", 0, 0, 0], ["Ni", "3a", 0, 0, 0.2051], ["Ni", "3a", 0, 0, 0.7048], ["Fe", "3a", 0, 0, 0.4975], ["O", "9b", 0.0031, 0.693, 0.1052], ["O", "9b", 0.043, 0.367, 0.2698]], "relaxed_in": "r²SCAN+U (U = 2.4 eV on Ni and 2.5 eV on Fe)", "starting_structure": "a calculated one from the Alexandria database"}, "ground_state": {"method": "r²SCAN+U", "program": "dft", "energy_above_hull_meV_per_atom": 26, "magnetic_order": "ferrimagnetic"}, "notes_on_the_results": {"notes": ["Every transition is moved up by 0.87 eV, which makes the least direct gap 1.88 eV, as in HSE06. The band gap in HSE06 is 1.79 eV, and without phonons nothing is absorbed between the two.", "The transition across r²SCAN+U's least direct gap, at a point near k = (0, 0, 0.1), is weak: its Kane energy 2|p|²/m is 0.05 eV, as a mean over polarisations (0.08 across c and 0.00 along c). The first transition at that point whose mean Kane energy is 1 eV or more lies 0.98 eV higher.", "Direct absorption that is under 1 per μm, but can still matter in a thick piece, begins at the least direct gap of 1.88 eV.", "Some polarisation reaches 1 per μm at 2.21 eV, and at 2.31 eV all of them do, a spread of 0.10 eV. By axis, it is first reached at 2.21 eV across c and 2.31 eV along c.", "Up to 9 eV, the mean ε₂, smoothed, has peaks of 5.6 at 3.8 eV, 5.5 at 5.2 eV and 4.1 at 6.8 eV.", "Light of 589 nm lies above the direct gap, so the index there is the real part of a complex one, which we haven't tested and which can change fast with the wavelength. The mean index rises by 0.3058 from 656 to 486 nm, for an Abbe number of 5.4, which doesn't count, since the crystal absorbs at or near those wavelengths.", "Sunlight (AM1.5G) offers 19.9 mA/cm² above the band gap of 1.79 eV, of which a film 500 nm thick on a mirror, with no reflection at its front, absorbs 11.5 by direct transitions. With only the radiative loss of a perfect absorber with that gap, a film's efficiency would be 15.6%."]}, "run_times": {"this_property": ["HSE06 single point with band energies (10 atoms, 4×4×4 k-mesh, bands at 4 k-points, spin-polarised): 44 s on 16 vCPUs (AMD EPYC).", "r²SCAN+U single point with independent-particle optics, 2 runs (10 atoms, 392 k-points, spin-polarised): 49 s (1 k-point for the optics, 28 empty bands) and 4.3 min (42 empty bands) on 16 vCPUs.", "Together these used 94 vCPU-minutes."]}}